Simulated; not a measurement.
{"formula": "Pd8AlGe2", "space_group": "C2/m", "property": "plasma frequency and Fermi velocity", "method": {"name": "r²SCAN", "program": "The DFT code and BoltzTraP2 26.3.1", "known_error": "In our tests on 28 metals, its plasma frequencies missed the measured ones by 13% in the median and were mostly too high, most of all in the magnets Fe and FeSn, at 1.7 and 2.6 times the measured."}, "notes": ["BoltzTraP2 interpolated the bands from 2731 irreducible k-points. The sums over the Fermi surface are at 300 K, without spin–orbit coupling. The plasma frequency is Drude's, unscreened. All electrons are taken to have one mean free path λ, which isn't calculated. Correlations that make electrons heavier are left out."], "values": {"plasma_frequency_eV": 4.73, "rms_fermi_velocity_1e5_m_per_s": 5.59, "resistivity_times_mean_free_path_1e-16_ohm_m2": 12.9, "lowest_plasma_frequency_eV": 4.21, "highest_plasma_frequency_eV": 5.19, "resistivity_times_mean_free_path_along_best_axis_1e-16_ohm_m2": 11.4, "resistivity_times_mean_free_path_along_worst_axis_1e-16_ohm_m2": 15.4}, "structure": {"cell": {"a": 14.217, "b": 4.094, "c": 6.066, "beta": 111.08}, "sites": [["Pd", "4i", 0.0944, 0, 0.4595], ["Pd", "4i", 0.1722, 0, 0.9538], ["Pd", "4i", 0.314, 0, 0.7199], ["Pd", "4i", 0.4716, 0, 0.2161], ["Al", "2a", 0, 0, 0], ["Ge", "4i", 0.3189, 0, 0.3194]], "relaxed_in": "r²SCAN", "starting_structure": "a calculated one from the Alexandria database"}, "ground_state": {"method": "r²SCAN", "program": "dft", "energy_above_hull_meV_per_atom": 37, "magnetic_order": "none"}, "notes_on_the_results": {"notes": ["The plasma frequency is 5.19 eV along b, 4.75 at 2° from the normal to the ab plane and 4.21 at 2° from a, with a root mean square of 4.73. On their own k-mesh, these sums have 0.41 states per eV and atom at the Fermi level.", "The resistivity times λ is 11.4 × 10⁻¹⁶ Ω m² along b, 12.7 normal to the ab plane and 15.4 along a, with a harmonic mean of 12.9.", "The remaining notes are on the crystal's structure and ground state.", "Another structure of this formula, one from Alexandria in space group Immm, lies 14 meV per atom below the crystal."]}, "run_times": {"this_property": ["r²SCAN single point with band energies, 9 runs (11 atoms, 315 k-points): from 14 s (bands at 320 k-points) to 36 s (bands at 403 k-points) on 16 vCPUs, summing to 3.2 min.", "BoltzTraP2, band interpolation and Boltzmann transport, 4 runs (11 atoms, 5 bands): from 5 s (128 irreducible k-points) to 33 s (2,731 irreducible k-points) on 4 vCPUs (Intel Xeon), summing to 51 s.", "Together these used 54 vCPU-minutes."]}}